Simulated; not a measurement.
{"formula": "Ba2Mg3F10", "space_group": "C2/m", "property": "point defect", "of": {"defect": "interstitial F"}, "method": {"name": "r²SCAN supercell at one k-point, searched from several starting structures in PBEsol, relaxed in VASP, given its energies by single points in our DFT code, corrected for its size, and set against HSE06's band edges", "program": "VASP 6.6.1 for the supercells' structures, with our DFT code for their energies, our DFT code for the band edges and the permittivity, and pydefect 0.10.1 for the correction", "known_error": "This sort of defect wasn't checked systematically, but donors' levels deeper than 0.1 eV were 0.4 eV from measured ones on average, and anion vacancies' 0.6 eV; formation energies were 0.5 eV off for Schottky and Frenkel pairs, nearly all in halides, and a like calculation of neutral oxygen vacancies was 0.8 eV off. All those tests but the oxygen vacancies' had VASP's energies for the supercells, and not our DFT code's. The cells weren't relaxed again in our DFT code, which would usually change the energies only slightly. A capture's relaxation and emission peak are more sensitive to that."}, "notes": ["Charges from +1 to −1 were calculated, in a supercell of 60 atoms whose images lie 9.7 Å apart. There, at one mean-value k-point, away from Γ, VASP relaxed eleven defect structures with PBEsol, and then, with r²SCAN, the best at each charge that the defect held. A relaxation stops, often at its first step in the second functional, once it is predicted to gain under 4 meV more in the first or 8 meV in the second, and that gain is counted. One that runs out of steps may have up to 50 meV left. The size correction (after Kumagai and Oba) uses a static permittivity of 8.7 to 11.4 by axis.", "The remaining notes are on the crystal's structure and ground state.", "The gap of a halide in r²SCAN is typically 25 to 35% too narrow, by our tests."], "caution": "Some of these results are doubtful; see the notes after them.", "values": {"host_band_gap_eV": 9.49, "stable_charges": [1, 0, -1], "transition_levels": [{"charges": "+1/0", "above_valence_band_eV": 1.31, "below_conduction_band_eV": 8.18}, {"charges": "0/-1", "above_valence_band_eV": 2.02, "below_conduction_band_eV": 7.46}], "formation_energy_with_fermi_level_at_valence_band_top_eV": {"+1": 0.7, "0": 2.0, "-1": 4.03}, "formation_energy_with_fermi_level_in_mid_gap_eV": -0.72, "growth_for_these_energies": {"favours_the_defect": "most", "chemical_potentials_from_elements_at_0_K_eV": {"F": -1.09}, "in_equilibrium_with": ["F₂ gas at 1000 K and 1 bar"]}, "opposite_growth": {"chemical_potentials_from_elements_at_0_K_eV": {"F": -5.79}, "in_equilibrium_with": ["elemental Mg", "solid Ba₆Mg₇F₂₆ from the Materials Project"], "adds_to_formation_energy_eV": 4.7}, "unpaired_electrons": {"+1": 0, "0": 1, "-1": 0}, "capture_of_a_carrier": {"charge_before": 0, "captures": "electron", "zero_phonon_line_eV": 7.46, "relaxation_energy_eV": 2.04, "mean_phonon_energy_meV": 52, "huang_rhys_factor": 39.2, "classical_barrier_to_nonradiative_capture_eV": 3.6, "emission_peak_if_radiative_eV": 5.42, "emission_width_at_300_K_eV": 0.88}}, "structure": {"cell": {"a": 18.487, "b": 5.931, "c": 7.783, "beta": 112}, "sites": [["Ba", "4i", 0.1143, 0, 0.7203], ["Ba", "4i", 0.2172, 0, 0.3154], ["Mg", "4g", 0, 0.2465, 0], ["Mg", "4i", 0.3227, 0, 0.984], ["Mg", "4i", 0.4262, 0, 0.5456], ["F", "4e", 0.25, 0.25, 0], ["F", "4h", 0, 0.2805, 0.5], ["F", "4i", 0.0168, 0, 0.1801], ["F", "4i", 0.2634, 0, 0.7195], ["F", "4i", 0.3664, 0, 0.2566], ["F", "4i", 0.4781, 0, 0.8179], ["F", "8j", 0.1107, 0.2473, 0.0263], ["F", "8j", 0.148, 0.262, 0.4736]], "relaxed_in": "r²SCAN", "starting_structure": "a calculated one from the Materials Project"}, "ground_state": {"method": "r²SCAN", "program": "our DFT code", "energy_above_hull_meV_per_atom": 0, "magnetic_order": "none"}, "notes_on_the_results": {"notes": ["Aligned by the mean electrostatic potential, HSE06's valence-band top lies 1.08 eV below r²SCAN's, and its conduction-band bottom 0.26 eV above r²SCAN's, whose gap is 8.15 eV with the supercell's settings. Unless it is said below, a deep level stays put while those edges move, so its depth changes by that edge's shift.", "The formation energies and levels are from single points in our DFT code with r²SCAN, at the same k-point, on the structures that VASP relaxed: the perfect cell's and the defect's at charges of +1, 0 and −1. The elements' energies are our DFT code's too, as the chemical potentials are. The structures, the spins, the orbitals that decide which states count and the relaxation that follows a capture are VASP's. So are r²SCAN's own gap and band edges above, and the energy by which the perfect crystal traps a carrier, which therefore compares only roughly with the energies here.", "At a charge of −1, it has 1 Mg at 1.92 Å and 2 Ba at 2.47 Å, and 2 F atoms have moved 0.7 to 0.8 Å away from it. At a charge of 0, with one unpaired electron and 94% of the atoms' spin on three F, it has 1 Mg at 1.95 Å, 2 F at 2.03 to 2.09 Å and 2 Ba at 2.61 Å. At a charge of +1, it has 2 F at 1.71 Å.", "From its element at 0 K, whatever else that would form, it costs 1.09 eV less.", "At a charge of 0 the defect can capture an electron from the conduction-band bottom, which frees 7.46 eV. The atoms then move, by 2.7 amu^½ Å in mass-weighted distance, and give 2.04 eV to phonons, so the emission peaks at 5.42 eV. Of that relaxation, 0.68 eV is the correction for the cell's size, mostly for the ions' polarisation beyond it. The motion and its forces are only those within the cell. By the forces that set off that motion, the phonons' mean energy is 52 meV, and so the Huang–Rhys factor is 39. That makes the band 0.77 eV wide at half its height in the cold, and 0.88 eV at 300 K. The two states' parabolas cross 3.6 eV up, which is the classical barrier to capture without light. Any error in HSE06's gap passes into these energies. Stiff modes rule the phonons' mean energy, so the Huang–Rhys factor is a lower bound. The electron is taken from its band's edge, though by this method it first traps itself in this crystal, by 0.83 eV, which would lower the zero-phonon line by as much. In our tests in GaN, this method's emission peaks were 0.15 to 0.9 eV too low.", "F₂ is taken as no richer than at 1000 K and 1 bar, and all else is at 0 K. With the Fermi level less than 5.46 eV below the conduction-band bottom its energy is below zero, so it would form until it had pushed the Fermi level back.", "By this method, the last hole at a charge of +1 is bound hardly more deeply, if at all, than one that traps itself in the perfect crystal, which gains 1.97 eV with its self-interaction avoided. So it may belong or pass to the host, and that charge may not be stable. Each charge's spin was chosen at a k-point that splits degenerate levels, and in PBEsol unless another came close there, so a higher one may be the true one. Only its likeliest places were calculated, so a lower one may have been missed. Only the nearest neighbours are listed, so longer bonds may be left out. HSE06 often makes so wide a gap too narrow, by a few tenths of an eV or, in the widest, by over 2 eV, so levels may lie further from one edge or both than is given, and one just inside the true gap may be missed. The edges' error also passes into the formation energies of charged states, and of those with a shallow or localised carrier."]}, "run_times": {"this_property": ["Our DFT code, r²SCAN single point (30 atoms, 24 k-points): 8 s on 16 vCPUs (Intel Xeon).", "Our DFT code, r²SCAN single point, 4 runs (1 k-point): from 13 s (61 atoms, charged cell) to 23 s (61 atoms, spin-polarised) on 4 vCPUs (Intel Xeon), summing to 72 s.", "Our DFT code, HSE06 single point with band energies (30 atoms, 16 k-points, bands at 1 k-point): 2.1 min on 16 vCPUs (AMD EPYC).", "Our DFT code, r²SCAN single point with band energies (30 atoms, 48 k-points, bands at 4 k-points): 13 s on 16 vCPUs (AMD EPYC).", "Our DFT code, r²SCAN DFPT Γ-point phonons, permittivity and Born charges with their ground state (30 atoms, 24 k-points, further k-points of its own for the field's response): 5 s on one H100 GPU.", "pydefect, finite-size charge corrections, 14 runs: 2 to 4 s each on 4 vCPUs (Intel Xeon), summing to 31 s.", "Its runs, timed or not, include those on the perfect crystal, and any on an element, but not those behind its hull of competing phases."]}}